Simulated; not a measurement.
{"formula": "YIrO4", "space_group": "P2_1/c", "property": "band gap and magnetic moments under pressure", "method": {"name": "r²SCAN, from cells of slightly less and more volume with the shape and atoms relaxed, at 0 K", "program": "dft", "known_error": "In our tests of r²SCAN on nine mostly stiff crystals without moments, the gap's dE/d ln V was on average 1.0 eV from the measured one and its dE/dP 7 meV per GPa, though a soft crystal's error per GPa can be many times that, and those tests say nothing of a magnet's slopes."}, "notes": ["The remaining notes are on the crystal's structure and ground state.", "The ground state's two gaps alone don't show whether spin–orbit coupling has inverted the bands.", "The magnetic orders were compared without spin–orbit coupling, which is strong on Ir, and can change which is lowest.", "r²SCAN can choose the wrong magnetic order, or give one to a crystal that really has none."], "caution": "Some of these results are doubtful; see the notes after them.", "values": {"gap_slope_with_pressure_meV_per_GPa": -12.7, "gap_slope_with_log_volume_eV": 2.15, "least_direct_gap_slope_with_log_volume_eV": 3.3, "log_moment_slope_with_log_volume": 0.6, "hydrostatic_bulk_modulus_GPa": 169}, "structure": {"cell": {"a": 7.524, "b": 5.334, "c": 7.335, "beta": 98.94}, "sites": [["Y", "4e", 0.1523, 0.2205, 0.392], ["Ir", "4e", 0.338, 0.7292, 0.1995], ["O", "4e", 0.1121, 0.5257, 0.1764], ["O", "4e", 0.1873, 0.0122, 0.1205], ["O", "4e", 0.3328, 0.6228, 0.9445], ["O", "4e", 0.4399, 0.0976, 0.8049]], "relaxed_in": "r²SCAN", "starting_structure": "a calculated one from the Alexandria database"}, "ground_state": {"method": "r²SCAN", "program": "dft", "energy_above_hull_meV_per_atom": 11, "band_gap_eV": 0.18, "band_gap_with_spin_orbit_eV": 0.1, "magnetic_order": "antiferromagnetic"}, "notes_on_the_results": {"notes": ["With 1% less and more volume (steps of 0.01 in ln V), and the shape and atoms relaxed, in the same magnetic order, the pressure changes by +1.72 and −1.65 GPa, which is a bulk modulus of 169 GPa. Each 1% of volume changes a by 0.51%, b by 0.21% and c by 0.31%, and the angles too.", "The r²SCAN gap changes by −21 meV when squeezed and by +21 meV when stretched, so dE/d ln V is 2.15 eV and dE/dP is −12.7 meV per GPa.", "The least direct gap changes by −33 meV when squeezed and by +33 meV when stretched, so its dE/d ln V is 3.30 eV and its dE/dP is −19.6 meV per GPa.", "The integral of the spin density's size, which is 0.27 μB per atom, changes by −0.60% when squeezed and by +0.60% when stretched, so d ln m/d ln V is 0.60.", "In this method a strain lowers the structure's energy, so it is mechanically unstable, and these results are for it with its symmetry kept.", "Spin–orbit coupling may invert the bands, and these values, which leave it out, could then be far off.", "The remaining notes are on the crystal's structure and ground state.", "Without a U, the gap in r²SCAN of a compound with moments on an open d shell can be several times too narrow.", "By the formula's charges, its Ir has four 5d electrons, and in an octahedron spin–orbit coupling usually leaves such an ion with no moment (J = 0). So the real crystal may well have no moments on Ir, and no order of them. In our tests K₂OsBr₆ and Ba₂YIrO₆ kept their moments even with the coupling, though both are really non-magnetic (Warzanowski et al., doi:10.1103/PhysRevB.108.125120, 2023; and Hammerath et al., arXiv:1707.06027, 2017)."]}, "run_times": {"this_property": ["r²SCAN relaxation in a fixed cell, 7 runs (24 atoms, 128 k-points, spin-polarised): from 34 s (1 step) to 1.8 min (5 steps) on 16 vCPUs (AMD EPYC), summing to 8.8 min.", "r²SCAN single point with band energies, 3 runs (24 atoms, 128 k-points, bands at 156 k-points, spin-polarised): 66 to 78 s each on 16 vCPUs (AMD EPYC), summing to 3.6 min.", "Together these used 3.3 vCPU-hours."]}}